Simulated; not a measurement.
{"formula": "LaMg6Zn2", "space_group": "P4/mmm", "property": "plasma frequency and Fermi velocity", "method": {"name": "r²SCAN", "program": "The DFT code and BoltzTraP2 26.3.1", "known_error": "In our tests on 28 metals, its plasma frequencies missed the measured ones by 13% in the median and were mostly too high, most of all in the magnets Fe and FeSn, at 1.7 and 2.6 times the measured."}, "notes": ["BoltzTraP2 interpolated the bands from 660 irreducible k-points. The sums over the Fermi surface are at 300 K, without spin–orbit coupling. The plasma frequency is Drude's, unscreened. All electrons are taken to have one mean free path λ, which isn't calculated. Correlations that make electrons heavier are left out."], "values": {"plasma_frequency_eV": 5.06, "rms_fermi_velocity_1e5_m_per_s": 7.32, "resistivity_times_mean_free_path_1e-16_ohm_m2": 14.9, "lowest_plasma_frequency_eV": 4.64, "highest_plasma_frequency_eV": 5.25, "resistivity_times_mean_free_path_along_best_axis_1e-16_ohm_m2": 14.0, "resistivity_times_mean_free_path_along_worst_axis_1e-16_ohm_m2": 17.0}, "structure": {"cell": {"a": 4.543, "c": 9.876}, "sites": [["La", "1a", 0, 0, 0], ["Mg", "1b", 0, 0, 0.5], ["Mg", "1d", 0.5, 0.5, 0.5], ["Mg", "4i", 0, 0.5, 0.2799], ["Zn", "2h", 0.5, 0.5, 0.1226]], "relaxed_in": "r²SCAN", "starting_structure": "a calculated one from the Alexandria database"}, "ground_state": {"method": "r²SCAN", "program": "dft", "energy_above_hull_meV_per_atom": 4, "magnetic_order": "none"}, "notes_on_the_results": {"notes": ["The plasma frequency is 5.25 eV in the ab plane and 4.64 along c, with a root mean square of 5.06. On their own k-mesh, these sums have 0.41 states per eV and atom at the Fermi level.", "The resistivity times λ is 14.0 × 10⁻¹⁶ Ω m² in the ab plane and 17.0 along c, with a harmonic mean of 14.9."]}, "run_times": {"this_property": ["r²SCAN single point with band energies (9 atoms, 216 k-points, bands at 50 k-points): 14 s on 4 vCPUs (AMD EPYC).", "r²SCAN single point with band energies, 6 runs (9 atoms, 216 k-points): from 7 s (bands at 108 k-points) to 15 s (bands at 320 k-points) on 16 vCPUs (AMD EPYC), summing to 65 s.", "BoltzTraP2, band interpolation and Boltzmann transport, 4 runs (9 atoms, 8 bands): from 8 s (50 irreducible k-points) to 11 s (660 irreducible k-points) on 4 vCPUs (Intel Xeon), summing to 37 s.", "Together these used 21 vCPU-minutes."]}}